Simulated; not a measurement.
{"formula": "La3AmZr4O14", "space_group": "R-3m", "property": "magnetic ordering temperature, exchange couplings and magnons", "method": {"name": "r²SCAN fit to collinear orders' energies, with a classical Monte Carlo", "program": "The DFT code and UppASD 6.0.2", "known_error": "Our tests had too few crystals with such spins to give its error."}, "notes": ["These values belong to the calculated collinear order, which may well not be the real one, and another order would have others.", "The couplings are from the energies of collinear orders, with the relaxed crystal held. 6 runs were made, in cells of up to 44 atoms. The k-meshes have 32 to 36 points.", "The Curie–Weiss temperature is much rougher than an ordering temperature, and can have the wrong sign where couplings compete.", "With the same couplings, quantum spins S would have mean-field and Curie–Weiss temperatures (S + 1)/S times as large as these classical ones.", "The remaining notes are on the crystal's structure and ground state.", "Nearly all the compounds of Am from which the hull is built are copies of like elements' compounds, so a missing competing phase is likelier than usual.", "A partly filled 5f shell has several states in r²SCAN, and a calculation can end in one that is up to 0.1 eV per atom above the lowest, with another gap and another ranking of the magnetic orders. In our tests against measurement, r²SCAN bound trivalent americium too weakly, by about 0.8 eV for each Am atom, and tetravalent by 0.4. So it can make americium divalent where it really isn't.", "The ground state's moments on americium are the spins alone, without the orbital moments that spin–orbit coupling brings. In trivalent americium, the usual kind, the orbital moment cancels the spin, so americium may really have no moment.", "r²SCAN puts the filled 5f levels of americium too high and the empty ones too low, so the real gap may be much wider than r²SCAN's, as it was by 1.5 to 2 eV in our tests of three dioxides.", "With spin–orbit coupling a gap in r²SCAN is usually too narrow, so it needn't be nearer the real one than the gap without.", "r²SCAN can choose the wrong magnetic order, or give one to a crystal that really has none."], "caution": "Some of these results are doubtful; see the notes after them.", "values": {"curie_temperature_K": null}, "structure": {"cell": {"a": 7.62, "c": 18.666}, "sites": [["La", "9d", 0.5, 0, 0.5], ["Am", "3a", 0, 0, 0], ["Zr", "3b", 0, 0, 0.5], ["Zr", "9e", 0.5, 0, 0], ["O", "6c", 0, 0, 0.1222], ["O", "18h", 0.1381, 0.8619, 0.444], ["O", "18h", 0.1389, 0.8611, 0.694]], "relaxed_in": "r²SCAN", "starting_structure": "a guess, made by putting other elements into another crystal's structure, with its cell estimated from like compounds, by learned potentials and a fit to DFT's volumes"}, "ground_state": {"method": "r²SCAN", "program": "dft", "energy_above_hull_meV_per_atom": 1, "magnetic_order": "ferromagnetic", "kind_of_order_is_decided_in_this_method": false}, "notes_on_the_results": {"notes": ["Because of the f moments of Am, none of the figures below is given as a value.", "They are fitted to E = −Σ J e·e over pairs of unit vectors, so a positive J favours parallel spins. There are 2 couplings, out to 7.6 Å, which take in those of longer bonds. The fit misses the energies by 0.00 meV per spin, where those energies span 0.30 meV per spin. The spins are Am 6.0 μB, by the orders' net moments. Spin–orbit coupling is left out, and the functional describes the f moments of Am badly, so what follows may be far from the truth.", "The chief couplings in meV, each with the first atom's number of such neighbours: Am–Am +0.04 (6 at 7.62 Å), +0.03 (6 at 7.62 Å).", "All of one atom's couplings add up to: Am +0.45 meV.", "In the model this order is stable against every small turn, so no spiral, canting or other order lies lower.", "In a classical Monte Carlo (UppASD) it orders at 1.4 K, against 1.7 K in mean field. The Curie–Weiss temperature is +1.7 K for these classical spins.", "Magnons, by UppASD's linear spin-wave theory without anisotropy: their band is 0.20 meV wide, and the stiffness D of ħω = Dq² is 1.4 meV Å². That is an exchange stiffness A of 0.01 pJ/m.", "The remaining notes are on the crystal's structure and ground state.", "The magnetic order is undecided, since the lowest states are too close to rank with confidence. The spins lie 7.6 Å or more apart and hardly couple, so they would be paramagnetic at all but the lowest temperatures."]}, "run_times": {"this_property": ["r²SCAN single point, 6 runs (44 atoms, spin-polarised): from 40 s to 94 s (both of those: 32 k-points) on 16 vCPUs (Intel Xeon), summing to 5.5 min.", "UppASD, classical Heisenberg Monte Carlo temperature scan with the model's ground state and spin waves (1 spin and 6 couplings per cell, supercells of some thousands of spins): 23 s on 16 vCPUs (AMD EPYC).", "Together these used 94 vCPU-minutes."]}}